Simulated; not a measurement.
{"formula": "Zn2TeSe", "space_group": "R3m", "property": "electronic permittivity and Born charges", "method": {"name": "HSE06 perturbation theory, with the ions held, on the structure from r²SCAN+rVV10", "program": "dft", "known_error": "In our tests of HSE06 on 19 crystals without moments, the electronic permittivity was typically 2% from the measured one, and at worst 35% too low."}, "notes": ["Those differ slightly, which adds to the error of any difference between the runs, and can by itself fail a check.", "The indices and the reflectance, at normal incidence, hold well below the gap and above the vibrations, and the polarisability is by Clausius and Mossotti's relation. A single permittivity is a mean over directions, and the single index and the reflectance follow from the mean electronic permittivity. The principal indices are listed lowest first, and the birefringence is their spread.", "Tensors have x along a and y in the plane of a and b, and a Born tensor is that of the atom at its site's listed position, with a row for each direction of the field. An element's sites are numbered in the structure's order.", "The structure's stability wasn't tested in HSE06.", "The values leave out spin–orbit coupling.", "The remaining notes are on the crystal's structure and ground state.", "Without spin–orbit coupling, a narrow gap in r²SCAN+rVV10 of a compound of Sb, Te, Hg or Tl can be too wide as well as too narrow.", "With spin–orbit coupling a gap in r²SCAN+rVV10 is usually too narrow, so it needn't be nearer the real one than the gap without."], "caution": "Some of these results are doubtful; see the notes after them.", "values": {"electronic_permittivity": 6.76, "refractive_index": 2.6, "principal_refractive_indices": [2.598, 2.601, 2.601], "birefringence": 0.002, "reflectance_below_the_gap": 0.198, "electronic_polarisability_Å3_per_formula_unit": 15.9, "electronic_permittivity_tensor": [[6.76, 0, 0], [0, 6.76, 0], [0, 0, 6.75]], "born_charges_e": [{"site": "Zn1", "mean": 1.93, "tensor": [[1.91, 0, 0], [0, 1.91, 0], [0, 0, 1.97]]}, {"site": "Zn2", "mean": 2.14, "tensor": [[2.15, 0, 0], [0, 2.15, 0], [0, 0, 2.11]]}, {"site": "Te", "mean": -1.85, "tensor": [[-1.83, 0, 0], [0, -1.83, 0], [0, 0, -1.89]]}, {"site": "Se", "mean": -2.22, "tensor": [[-2.23, 0, 0], [0, -2.23, 0], [0, 0, -2.2]]}]}, "structure": {"cell": {"a": 4.151, "c": 20.311}, "sites": [["Zn", "3a", 0, 0, 0], ["Zn", "3a", 0, 0, 0.4894], ["Te", "3a", 0, 0, 0.6189], ["Se", "3a", 0, 0, 0.1201]], "relaxed_in": "r²SCAN+rVV10", "starting_structure": "a calculated one from the Materials Project"}, "ground_state": {"method": "r²SCAN+rVV10", "program": "dft", "energy_above_hull_meV_per_atom": 31, "magnetic_order": "none"}, "notes_on_the_results": {"notes": ["The field's k-mesh was a little too coarse. So HSE06's response is corrected by two thirds of the change that r²SCAN shows from that mesh to a converged one, since HSE06's electronic permittivity changed by about that share in our tests. Uncorrected, the mean electronic permittivity is 6.56.", "Where the gap without exact exchange is narrow or closed, as it is here, HSE06's electronic permittivity can be far off.", "The remaining notes are on the crystal's structure and ground state.", "Another structure of this formula, one from Alexandria in space group I-42d, lies 17 meV per atom below the crystal."]}, "run_times": {"this_property": ["HSE06 single point (4 atoms, 108 k-points): 13 s on 16 vCPUs (AMD EPYC).", "HSE06 DFPT permittivity and Born charges with their ground state (4 atoms, 108 k-points): 3.3 min on 16 vCPUs (AMD EPYC).", "r²SCAN DFPT permittivity and Born charges with their ground state (4 atoms, 108 k-points): 47 s on 4 vCPUs (AMD EPYC).", "r²SCAN DFPT permittivity and Born charges with their ground state (4 atoms, 256 k-points, 864-point k-mesh for the density and further k-points of its own for the field's response): 63 s on 4 vCPUs (AMD EPYC).", "Together these used 64 vCPU-minutes."]}}